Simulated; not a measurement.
{"formula": "Sr6ZrO8", "space_group": "Fm-3m", "property": "vacancy", "of": {"defect": "Zr vacancy", "charge": 0}, "method": {"name": "r²SCAN supercell, relaxed in a fixed cell", "program": "dft", "known_error": "In 25 pure metals the vacancy's energy was 0.3 eV from the measured one on average and up to 1.1 eV off, and five vacancies other than O's in compounds with a gap were 0.2 to 1.1 eV too low; no alloy or metallic compound was checked, and of magnetic compounds only two oxides, whose O vacancies were 0.3 and 0.9 eV too high."}, "notes": ["It is in a supercell of 60 atoms that repeats every 10.1 Å.", "In the compound the chemical potential of Zr is at most its element's, and wherever it is lower, the vacancy costs less by as much.", "Only the neutral defect was calculated, though in a crystal with a gap a charged one may cost less.", "The remaining notes are on the crystal's structure and ground state.", "The gap in r²SCAN is typically 20 to 30% too narrow, by our tests."], "caution": "Some of these results are doubtful; see the notes after them.", "structure": {"cell": {"a": 10.145}, "sites": [["Sr", "24d", 0, 0.25, 0.25], ["Zr", "4a", 0, 0, 0], ["O", "8c", 0.25, 0.25, 0.25], ["O", "24e", 0.211, 0, 0]], "relaxed_in": "r²SCAN", "starting_structure": "a calculated one from the Alexandria database"}, "values": {"formation_energy_with_its_atom_put_in_its_element_eV": 16.18, "element_as": "ω-Zr (space group P6/mmm, lower in r²SCAN than its usual form)", "change_of_net_moment_muB": 0.0}, "ground_state": {"method": "r²SCAN", "program": "dft", "energy_above_hull_meV_per_atom": 19, "magnetic_order": "none"}, "notes_on_the_results": {"notes": ["Those differ slightly, which adds to the error of any difference between the runs, and can by itself fail a check.", "With no atom moved, it would take 20.12 eV in a run without spin, and perhaps far less with spin.", "Relaxing moves the nearest atoms: 6 O by between 0.42 Å inwards and 1.07 Å outwards. That counts only the distance from the site, and the whole move is up to 2.64 Å. The distances that shorten by 0.4 Å or more, to under 3.6 Å, are 2 O–Sr from 4.18 to 2.56 Å, 2 O–Sr from 4.18 to 2.72 Å, 2 O–Sr from 5.32 to 2.72 Å, 2 O–O from 3.03 to 1.51 Å, 2 O–O from 4.28 to 3.43 Å and 8 O–O from 4.15 to 3.49 Å.", "The crystal's gap in r²SCAN is 4.33 eV, and the vacancy leaves 16.0 electrons in it, about 0.6 eV above the valence band (from 0.4 to 1.0 eV in this cell), and 2.0 empty states in it, about 3.2 eV above the valence band, and 2.0 empty states in it, about 3.7 eV above the valence band. Further filled levels lie up to about 0.2 eV above the valence band.", "A learned potential (PET-OMat) gave DFT its first guess. It also pushed the atoms around this vacancy to look for other minima, and the lowest that it reached in that way led DFT to a higher form. Four further starting structures for DFT had a new bond or two between the vacancy's anions, or one anion moved into the empty site. One of the first kind gave the lowest form. Also relaxed: the same site from its first guess, 0.02 eV higher (its largest move is O's 0.47 Å and its highest filled level lies about 0.5 eV above the valence band); the same site from a starting structure with an anion in the empty site, 0.02 eV higher (its largest move is O's 1.78 Å, its shortest new contact is O–O at 1.47 Å and its highest filled level lies about 0.8 eV above the valence band); the same site from a pushed guess, 0.23 eV higher (its largest move is O's 0.81 Å, its shortest new contact is O–O at 1.41 Å and its highest filled level lies about 0.7 eV above the valence band); the same site from a starting structure with bonded anions, 1.30 eV higher."]}, "run_times": {"this_property": ["The learned potential PET-OMat, relaxations of a supercell with a vacancy (59 atoms, 1 defect position): 25 s on 16 vCPUs (AMD EPYC).", "r²SCAN relaxation in a fixed cell, 12 runs (2×2×2 k-mesh): from 17 s (59 atoms, 4 steps) to 62 s (59 atoms, spin-polarised, 5 steps) on 16 vCPUs, summing to 7.1 min.", "r²SCAN single point, 17 runs (59 atoms): from 18 s (3×3×3 k-mesh, spin-polarised) to 2.2 min (2×2×2 k-mesh, spin-polarised) on 16 vCPUs, summing to 13 min.", "r²SCAN single point, 8 runs: from 5 s (15 atoms, 32 k-points) to 92 s (59 atoms, 2×2×2 k-mesh, spin-polarised) on 4 vCPUs (Intel Xeon), summing to 7.9 min.", "r²SCAN single point, 2 runs (59 atoms, 2×2×2 k-mesh, spin-polarised): 3.4 to 4.3 min each on 16 vCPUs (Intel Xeon).", "Together these used 8.1 vCPU-hours.", "Its runs, timed or not, include those on the perfect crystal, but not any shared ones behind its element's energy."]}}